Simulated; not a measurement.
{"formula": "Na2SrCoV2O8", "space_group": "P2_1/c", "property": "magnetic ground state among collinear orders", "method": {"name": "r²SCAN+U (U = 2.3 eV on Co and 1 eV on V)", "program": "dft", "known_error": "On oxides and halides with a U in our tests, it told rightly whether a magnet has a net moment or is an antiferromagnet in 158 of 184, missed measured ordered moments by 0.3 μB on average, and gave an order to 10 of 11 that really have none. Its competing phases and elements may have used any of our builds. Put on one zero, their energies agreed within 0.13 meV per atom in nine of ten, but about one magnetic run in fifty ended in another state."}, "notes": ["The moments are spins alone, and a site's is that within a sphere whose radius is about 0.4 of its atom's shortest bond.", "A label such as Co1 counts that element's sites, in the structure's order.", "In our tests on oxides, the gap in r²SCAN with a U missed measured ones by 0.5 eV on average, and was about as often too wide as too narrow."], "caution": "Some of these results are doubtful; see the notes after them.", "structure": {"cell": {"a": 13.637, "b": 5.474, "c": 9.556, "beta": 89.85}, "sites": [["Na", "4e", 0.0835, 0.0228, 0.3164], ["Na", "4e", 0.4171, 0.5361, 0.149], ["Sr", "4e", 0.2491, 0.5611, 0.458], ["Co", "2a", 0, 0, 0], ["Co", "2b", 0.5, 0, 0], ["V", "4e", 0.1348, 0.0193, 0.6478], ["V", "4e", 0.365, 0.0387, 0.315], ["O", "4e", 0.0733, 0.0092, 0.8047], ["O", "4e", 0.0832, 0.6909, 0.037], ["O", "4e", 0.1201, 0.1878, 0.0832], ["O", "4e", 0.2463, 0.0332, 0.3634], ["O", "4e", 0.2519, 0.5599, 0.1816], ["O", "4e", 0.3823, 0.0037, 0.1367], ["O", "4e", 0.4154, 0.1879, 0.8638], ["O", "4e", 0.4252, 0.6871, 0.9054]], "relaxed_in": "r²SCAN+U (U = 2.3 eV on Co and 1 eV on V)", "starting_structure": "a measured one from the Crystallography Open Database"}, "values": {"magnetic_order": "ferromagnetic", "kind_of_order_is_decided_in_this_method": false, "net_moment_μB_per_formula_unit": 3.0, "magnetisation_T": 0.2, "site_moments_μB": {"Co1": 2.61, "Co2": 2.58, "V1": 0.04, "V2": 0.04}, "list_of_orders": [{"order": "parallel spins", "energy_meV_per_magnetic_atom": 0}, {"order": "spins opposed in none of the Co1–Co1 pairs at 5.47 Å, none at 5.51 Å and half of the Co1–Co2 pairs at 6.82 Å", "energy_meV_per_magnetic_atom": 0.0}, {"order": "spins opposed in none of the Co1–Co1 pairs at 5.47 Å, none at 5.51 Å and all of the Co1–Co2 pairs at 6.82 Å", "energy_meV_per_magnetic_atom": 0.0}, {"order": "spins opposed in all of the Co1–Co1 pairs at 5.47 Å, half at 5.51 Å and all of the Co1–Co2 pairs at 6.82 Å", "energy_meV_per_magnetic_atom": 1.0}]}, "ground_state": {"method": "r²SCAN+U", "program": "dft", "energy_above_hull_meV_per_atom": 0}, "notes_on_the_results": {"notes": ["By their coarse meshes of k-points, the list's energies can be several meV off.", "The magnetic order is undecided, since the lowest states are too close to rank with confidence. One of them has opposed spins and no net moment, and the values are for another.", "This is the lowest state found from 15 collinear starts. The list's distances and energies, per Co, are from rougher runs with fewer k-points, on the structure relaxed from parallel spins. With the full k-points, and relaxed only where that promised a gain, the best other state lies within 0.1 meV per Co of it. In the rougher runs, an opposed order at +1.0 meV per Co has a gap in r²SCAN+U that is 0.20 eV wider than parallel spins'. The list leaves out further states, from +0.4 up.", "The electrons with a U may settle in several states, and this is the lowest that a search found in this cell."]}}